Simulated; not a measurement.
{"series": "Guests making the same hops into vacancies of amorphous Ni₅₅W₄₅, in which only the guest changes", "guest": "Pt", "host": "amorphous Ni₅₅W₄₅", "what": "One Pt atom on a site of Ni or W, hopping into a vacancy of that site's element beside it. A real glass needn't diffuse by vacancies, which can close up, above all when it's warm.", "method": "Plane-wave PAW DFT in our DFT code, in neutral cells at the host's own lattice, with a Gaussian smearing of 0.1 eV and no vibrational terms. r²SCAN relaxed the atoms to about 0.025 eV/Å, and ran climbing-image elastic bands to 0.06, at the one k-point (¼, ¼, ¼) and without the program's default test that a top has only one unstable direction. Its energies are single points with a search for lower electronic states, on a shifted 2×2×2 mesh, with a smooth cutoff centred on 570 eV, and are extrapolated to no smearing. PBEsol and RPBE have the same structures, scaled to the host's volume in that functional, with no relaxation or search of their own, so a very low barrier can come out negative. They start from r²SCAN's state, or for a foreign guest from V to Ni afresh, with a moment on it.", "search": "The learned potential PET-MAD-S 1.6 tried 24 random vacancies, each with up to three of its nearest like atoms. 18 stayed open at both ends of a hop with a barrier, and each took its easiest such hop. r²SCAN ran 12 of them for the host's own atom, and these are among those that it confirmed. So they aren't a fair sample of all its sites, and probably favour that atom over a guest. A guest starts from that atom's band. The potential also relaxed three bowed paths for it, and r²SCAN ran the lowest that went another way, if that was about as low. Other neighbours' hops, and the vacancy's way back round the guest, weren't tried.", "definitions": "The substitution energy is that of exchanging a host atom for the guest, with both elements as reservoirs. It and the binding count from any lower state to which the host relaxed once its atom was put back (host_settled_by_eV). A vacancy's formation energy is against its own element too. The binding is positive where the guest makes the vacancy cheaper to form. The barrier is the path's top over its start. The activation over the host's own atom is the guest's barrier, less that atom's on the same hop and less the binding. An element's reference is its crystal, relaxed in each functional: face-centred cubic Pt; face-centred cubic Ni (μB an atom: 0.7 in r²SCAN, 0.6 in PBEsol, 0.7 in RPBE); body-centred cubic W. A rate is (kT/h) exp(−barrier/kT), with that prefactor assumed, for a guest that is already at the start. It ignores the hop back, and so is no rate of diffusion. Neighbours lie within 0.45 Å of the sum of the two covalent radii. Charges and volumes are Bader's, and are null where the program warned of unstable basins at or beside the guest, and for Be, whose charges proved erratic. Moments are Hirshfeld's, and in a host that is otherwise no magnet a small one on the cell alone may be an artefact. atoms_near lists those within 3.6 Å of the guest, by their x, y and z from it in Å. band is at the one k-point, and gives each image's distance of the guest from its start in Å, and its energy in eV. Of the other bands, an unfinished one was usually stopped as too high, so its top is no saddle, and one to no well ends under 0.05 eV below its top. band's_warnings are the program's own codes. estimated_change_at_a_relaxed_volume_eV comes from the pressures and the bulk modulus, and isn't included in any value.", "lab_check": "This missed its check. In 14 cases in glasses of metals alone, changes between guests in the main method's mean activation over the host's own atom were set against those in measured activation energies of diffusion (Hahn et al., 1987; Dörner and Mehrer, 1991; Sharma et al., 1994; Faupel et al., 2003). They were off by a mean of 0.28 eV, or 99% of their measured size, and 3 of the 6 over 0.3 eV had the right sign. No barrier, binding, substitution energy or vacancy's energy was checked by itself.", "known_errors": "Sites differ, and one guest's barriers in one host scatter by a median 60% of their mean. A missed path leaves a barrier too high. Twice as many bowed paths from another seed moved 48 barriers by a mean of 0.000 eV (0.0% of their mean size). Going from the one k-point to the mesh moved 1309 barriers of voids and vacancies by a mean of 0.05 eV (5% of their mean size), and a 3×3×3 mesh then moved 16 voids' barriers by a mean of 0.02 eV (1% of their mean size). VASP's r²SCAN, on the same structures, differed from 23 barriers by a mean of 0.005 eV (0.5% of their mean size). The test of a top's order left 13 voids' barriers unchanged, 12 of them in metallic glasses. Three more, in trial cells of nitrides, gave no comparison, as the repeat found a lower start. No larger cell was tried.", "the_host": {"cells": "3 periodic cells with no surface, chosen from four or five for a low energy and no strong Bragg peak, though so small a cell can be partly ordered or demixed. Learned potentials quenched them from the melt (NEP89, under 1 GPa, at about 2 and 30 K/ps; PET-MAD-S 1.6 at about 60 K/ps). The learned PET-MAD-S 1.6 annealed each briefly and kept whichever of 520 or more local disturbances, swaps of unlike atoms among them, lowered it, and r²SCAN relaxed it to about zero stress. Such a glass can still settle further, and a deposited film can be more porous, less pure or crystalline.", "atoms_in_a_cell": {"Ni": 55, "W": 45}, "in_r²SCAN_without_spin": {"density_g_cm3": 14.75, "one_cell's_rough_bulk_modulus_GPa": 280, "states_at_the_Fermi_level_per_eV_and_atom": 0.85, "mean_Bader_charges_e": {"Ni": -0.38, "W": 0.46}}}, "over_the_hops": {"on_Ni_sites": {"substitution_energy_eV": {"count": 3, "mean": {"r²SCAN": -0.2, "PBEsol": -0.1, "RPBE": -0.16}, "r²SCAN's_range": [-0.62, 0.16], "r²SCAN's_standard_error": 0.23, "methods'_agreement_beyond_0.05_eV": {"on_each_member's_sign": {"agree": 3, "disagree": 0}, "on_each_pair's_order": {"agree": 3, "disagree": 0}}}, "binding_to_the_vacancy_eV": {"count": 1, "mean": {"r²SCAN": -0.05, "PBEsol": -0.06, "RPBE": -0.03}, "methods'_agreement_beyond_0.05_eV": {"on_each_member's_sign": {"agree": 0, "disagree": 0, "too_close_to_tell": 1}}}, "barrier_eV": {"count": 1, "mean": {"r²SCAN": 2.02, "PBEsol": 2.09, "RPBE": 1.9}, "methods'_agreement_beyond_0.05_eV": {"on_each_member's_sign": {"agree": 1, "disagree": 0}}}, "activation_over_the_host's_own_atom_eV": {"count": 1, "mean": {"r²SCAN": 0.21, "PBEsol": 0.23, "RPBE": 0.17}, "methods'_agreement_beyond_0.05_eV": {"on_each_member's_sign": {"agree": 1, "disagree": 0}}}}, "on_W_sites": {"substitution_energy_eV": {"count": 1, "mean": {"r²SCAN": -0.3, "PBEsol": -0.32, "RPBE": -0.29}, "methods'_agreement_beyond_0.05_eV": {"on_each_member's_sign": {"agree": 1, "disagree": 0}}}, "binding_to_the_vacancy_eV": {"count": 1, "mean": {"r²SCAN": 0.21, "PBEsol": 0.12, "RPBE": 0.15}, "methods'_agreement_beyond_0.05_eV": {"on_each_member's_sign": {"agree": 1, "disagree": 0}}}, "barrier_eV": {"count": 1, "mean": {"r²SCAN": 0.5, "PBEsol": 0.54, "RPBE": 0.44}, "methods'_agreement_beyond_0.05_eV": {"on_each_member's_sign": {"agree": 1, "disagree": 0}}}, "activation_over_the_host's_own_atom_eV": {"count": 1, "mean": {"r²SCAN": -0.66, "PBEsol": -0.52, "RPBE": -0.61}, "methods'_agreement_beyond_0.05_eV": {"on_each_member's_sign": {"agree": 1, "disagree": 0}}}}}, "hops": [{"hop": 1, "cell": 2, "between_sites_of": "Ni", "no_barrier": "The guest hardly rests at its start, as its path rises by under 0.05 eV, on the band or in the single points.", "no_binding": "The pair falls from its start with hardly any barrier, so that is no resting place.", "substitution_energy_eV": {"r²SCAN": -0.14, "PBEsol": -0.06, "RPBE": -0.11}, "barrier_of_the_host's_own_atom_eV": {"r²SCAN": 0.3, "PBEsol": 0.24, "RPBE": 0.23}, "vacancy's_formation_energy_with_no_guest_eV": {"r²SCAN": 2.0, "PBEsol": 2.16, "RPBE": 1.98}, "in_r²SCAN": {"with_no_vacancy": {"distance_from_the_site_Å": 0.1, "neighbours": {"Ni": {"count": 5, "shortest_Å": 2.45, "mean_Å": 2.56}, "W": {"count": 7, "shortest_Å": 2.59, "mean_Å": 2.79}}, "charge_e": -1.16, "volume_Å³": 17.2, "moment_μB": 0.0}, "at_the_start": {"neighbours": {"Ni": {"count": 4, "shortest_Å": 2.44, "mean_Å": 2.59}, "W": {"count": 7, "shortest_Å": 2.59, "mean_Å": 2.77}}, "charge_e": -1.14, "volume_Å³": 18.4, "moment_μB": 0.0, "atoms_near": "Ni -2.32 -0.72 0.17; Ni 1.02 -2.19 0.63; Ni 1.58 -1.29 -1.56; W 2.09 0.17 1.54; W 0.61 2.48 0.54; W -1.69 1.62 -1.30; W -0.91 -1.69 -1.90; W 0.65 1.03 -2.50; W -1.79 1.40 1.62; Ni 2.55 1.01 -0.75; W -1.26 -2.90 0.59; Ni 0.39 1.23 2.98"}}}, {"hop": 2, "cell": 2, "between_sites_of": "W", "barrier_eV": {"r²SCAN": 0.5, "PBEsol": 0.54, "RPBE": 0.44}, "end_over_start_eV": {"r²SCAN": 0.18, "PBEsol": 0.22, "RPBE": 0.16}, "substitution_energy_eV": {"r²SCAN": -0.3, "PBEsol": -0.32, "RPBE": -0.29}, "binding_to_the_vacancy_eV": {"r²SCAN": 0.21, "PBEsol": 0.12, "RPBE": 0.15}, "activation_over_the_host's_own_atom_eV": {"r²SCAN": -0.66, "PBEsol": -0.52, "RPBE": -0.61}, "barrier_of_the_host's_own_atom_eV": {"r²SCAN": 0.96, "PBEsol": 0.93, "RPBE": 0.91}, "vacancy's_formation_energy_with_no_guest_eV": {"r²SCAN": 1.84, "PBEsol": 1.93, "RPBE": 1.64}, "log10_of_the_hop's_rate_per_s": {"100 °C": {"r²SCAN": 6.1, "PBEsol": 5.6, "RPBE": 6.9, "spread": 1.3}, "400 °C": {"r²SCAN": 9.4, "PBEsol": 9.1, "RPBE": 9.8, "spread": 0.7}}, "in_r²SCAN": {"with_no_vacancy": {"distance_from_the_site_Å": 0.4, "neighbours": {"Ni": {"count": 3, "shortest_Å": 2.55, "mean_Å": 2.58}, "W": {"count": 8, "shortest_Å": 2.7, "mean_Å": 2.81}}, "charge_e": -1.07, "volume_Å³": 18.3, "moment_μB": 0.0}, "at_the_start": {"neighbours": {"Ni": {"count": 5, "shortest_Å": 2.52, "mean_Å": 2.68}, "W": {"count": 6, "shortest_Å": 2.72, "mean_Å": 2.86}}, "charge_e": -0.89, "volume_Å³": 19.6, "moment_μB": 0.0, "atoms_near": "Ni -1.36 -2.11 -0.17; Ni 0.58 2.52 0.20; Ni 0.97 1.36 -2.00; W 0.35 1.03 2.49; W -2.03 -0.26 1.81; W 2.61 0.89 0.14; W 0.46 -1.90 -2.03; Ni 1.86 -1.25 1.75; Ni -1.29 0.76 -2.44; W -2.84 -0.10 -0.65; W -0.25 -2.10 2.43; Ni 2.68 -0.45 -2.04; W 0.83 -3.38 0.22"}, "at_the_top": {"neighbours": {"Ni": {"count": 5, "shortest_Å": 2.5, "mean_Å": 2.68}, "W": {"count": 5, "shortest_Å": 2.6, "mean_Å": 2.83}}, "charge_e": -0.81, "volume_Å³": 19.6, "moment_μB": 0.0, "atoms_near": "Ni 1.68 1.83 0.27; Ni 1.69 0.38 -1.90; W -2.30 -1.08 -0.56; Ni -0.70 -0.14 -2.52; W -1.38 -1.18 1.99; W 1.19 -0.05 2.43; Ni -0.46 -2.71 -0.08; Ni -2.37 1.26 -1.27; W 0.08 2.25 -2.06; W 3.05 -0.27 0.41; Ni -2.74 0.92 1.10; Ni -1.28 2.94 0.05; Ni -1.06 1.16 2.84; W 1.25 -2.73 -1.94; Ni 0.36 3.01 1.91"}, "moving_most_across_the_top": "the guest", "at_the_end": {"neighbours": {"Ni": {"count": 8, "shortest_Å": 2.51, "mean_Å": 2.7}, "W": {"count": 4, "shortest_Å": 2.62, "mean_Å": 2.73}}, "charge_e": -0.86, "volume_Å³": 18.9, "moment_μB": 0.0}, "jump_Å": 1.91, "neighbours_left_behind": 5, "other_atoms_that_moved_over_1_Å": [], "band": [[0.0, 0.0], [0.3, 0.11], [0.7, 0.3], [1.2, 0.48], [1.5, 0.41], [1.8, 0.29], [1.9, 0.27]], "moved_with_spin": false, "rise_in_the_cell's_pressure_from_start_to_top_GPa": 0.37, "estimated_change_at_a_relaxed_volume_eV": {"barrier": 0.02}}}, {"hop": 3, "cell": 3, "between_sites_of": "Ni", "barrier_eV": {"r²SCAN": 2.02, "PBEsol": 2.09, "RPBE": 1.9}, "end_over_start_eV": {"r²SCAN": 1.87, "PBEsol": 1.98, "RPBE": 1.81}, "substitution_energy_eV": {"r²SCAN": -0.62, "PBEsol": -0.54, "RPBE": -0.51}, "binding_to_the_vacancy_eV": {"r²SCAN": -0.05, "PBEsol": -0.06, "RPBE": -0.03}, "activation_over_the_host's_own_atom_eV": {"r²SCAN": 0.21, "PBEsol": 0.23, "RPBE": 0.17}, "barrier_of_the_host's_own_atom_eV": {"r²SCAN": 1.86, "PBEsol": 1.93, "RPBE": 1.76}, "vacancy's_formation_energy_with_no_guest_eV": {"r²SCAN": 0.44, "PBEsol": 0.55, "RPBE": 0.39}, "log10_of_the_hop's_rate_per_s": {"100 °C": {"r²SCAN": -14.4, "PBEsol": -15.4, "RPBE": -12.7, "spread": 2.7}, "400 °C": {"r²SCAN": -2.0, "PBEsol": -2.5, "RPBE": -1.1, "spread": 1.4}}, "in_r²SCAN": {"with_no_vacancy": {"distance_from_the_site_Å": 0.0, "neighbours": {"Ni": {"count": 7, "shortest_Å": 2.46, "mean_Å": 2.66}, "W": {"count": 7, "shortest_Å": 2.68, "mean_Å": 2.88}}, "charge_e": -0.98, "volume_Å³": 17.5, "moment_μB": 0.0}, "at_the_start": {"neighbours": {"Ni": {"count": 5, "shortest_Å": 2.53, "mean_Å": 2.63}, "W": {"count": 7, "shortest_Å": 2.54, "mean_Å": 2.8}}, "charge_e": -1.09, "volume_Å³": 18.0, "moment_μB": 0.0, "atoms_near": "Ni -1.93 0.79 -1.43; W 1.73 1.06 1.53; Ni 1.17 -1.59 -1.62; Ni 2.34 0.41 -0.97; Ni 0.27 0.57 -2.53; W -2.25 -1.48 0.24; W 0.72 -2.58 0.65; W -2.30 0.84 1.31; W 0.77 2.46 -1.17; W -0.32 -1.17 2.61; Ni -0.52 2.70 0.86; W -1.26 -1.80 -2.19; Ni -0.45 1.37 2.84"}, "at_the_top": {"neighbours": {"Ni": {"count": 4, "shortest_Å": 2.45, "mean_Å": 2.59}, "W": {"count": 5, "shortest_Å": 2.49, "mean_Å": 2.83}}, "charge_e": -0.89, "volume_Å³": 19.5, "moment_μB": 0.0, "atoms_near": "Ni 1.16 0.89 -1.97; W 0.49 2.20 1.06; W -0.68 -2.46 -0.25; Ni 2.04 -1.58 -0.29; Ni -0.22 -1.13 -2.34; Ni 0.26 0.33 2.66; W -1.81 -0.88 1.83; Ni 2.46 0.25 1.85; Ni -1.72 1.70 1.95; W 1.24 -1.99 2.07; W 3.13 0.69 -0.48; W -0.43 2.86 -1.95; W -3.29 -1.13 -0.68"}, "moving_most_across_the_top": "the guest", "at_the_end": {"neighbours": {"Ni": {"count": 5, "shortest_Å": 2.44, "mean_Å": 2.59}, "W": {"count": 5, "shortest_Å": 2.51, "mean_Å": 2.7}}, "charge_e": -1.01, "volume_Å³": 19.0, "moment_μB": 0.0}, "jump_Å": 2.08, "neighbours_left_behind": 7, "other_atoms_that_moved_over_1_Å": [], "band": [[0.0, 0.0], [0.1, 0.08], [0.2, 0.17], [0.5, 0.54], [1.0, 1.41], [1.6, 2.06], [1.9, 1.91], [2.1, 1.84]], "moved_with_spin": false, "rise_in_the_cell's_pressure_from_start_to_top_GPa": 1.09, "estimated_change_at_a_relaxed_volume_eV": {"barrier": 0.0}}}, {"hop": 4, "cell": 3, "between_sites_of": "Ni", "no_barrier": "Beside this guest, a host atom (W) moved into the vacancy, so the guest doesn't make this hop.", "no_binding": "The vacancy didn't stay open beside this guest.", "substitution_energy_eV": {"r²SCAN": 0.16, "PBEsol": 0.29, "RPBE": 0.15}, "barrier_of_the_host's_own_atom_eV": {"r²SCAN": 0.22, "PBEsol": 0.19, "RPBE": 0.18}, "vacancy's_formation_energy_with_no_guest_eV": {"r²SCAN": 1.72, "PBEsol": 1.88, "RPBE": 1.65}, "in_r²SCAN": {"with_no_vacancy": {"distance_from_the_site_Å": 0.1, "neighbours": {"Ni": {"count": 7, "shortest_Å": 2.4, "mean_Å": 2.57}, "W": {"count": 4, "shortest_Å": 2.48, "mean_Å": 2.62}}, "charge_e": -1.01, "volume_Å³": 16.8, "moment_μB": 0.0}, "at_the_start": {"neighbours": {"Ni": {"count": 6, "shortest_Å": 2.44, "mean_Å": 2.59}, "W": {"count": 5, "shortest_Å": 2.55, "mean_Å": 2.67}}, "charge_e": -1.09, "volume_Å³": 17.4, "moment_μB": 0.0, "atoms_near": "Ni -1.68 1.74 -0.32; Ni 1.52 -1.31 -1.55; Ni -1.93 0.08 1.66; W 0.77 0.73 2.32; W -0.19 -2.53 0.47; Ni 1.95 -1.48 0.83; W 0.39 1.17 -2.30; Ni -2.41 -1.22 -0.23; Ni 0.52 2.65 0.21; W -1.10 -1.21 -2.27; W 2.57 1.15 -0.35; Ni -0.63 -1.49 3.06"}}}], "run_times": ["r²SCAN relaxations and elastic bands in our DFT code, for a hop into a vacancy, 4 runs (99 atoms): 25 to 39 s each on one H200.", "searches for lower electronic states, and single points in r²SCAN, PBEsol and RPBE, in our DFT code, 7 runs (99 to 100 atoms): 1,354 to 5,442 s each on 16 vCPUs (AMD EPYC, Intel Xeon).", "a search for paths on the learned potential PET-MAD-S 1.6, 4 runs (99 atoms): 335 to 623 s each on 4 vCPUs (AMD EPYC, Intel Xeon).", "r²SCAN relaxations and elastic bands in our DFT code, for a hop into a vacancy, 4 runs (99 atoms): 26 to 37 s each on one H100.", "searches for lower electronic states, and single points in r²SCAN, PBEsol and RPBE, in our DFT code, 8 runs (99 to 100 atoms): 47 to 148 s each on one H100.", "r²SCAN relaxations in our DFT code, of a guest on the host's site, 4 runs (100 atoms): 153 to 210 s each on 8 vCPUs (AMD EPYC 9755).", "r²SCAN relaxation of an element's crystal in our DFT code, 3 runs (1 atoms): 10 to 20 s each on 8 vCPUs (AMD EPYC).", "PBEsol relaxation of an element's crystal in our DFT code, 3 runs (1 atoms): 7 to 20 s each on 8 vCPUs (AMD EPYC, Intel Xeon).", "RPBE relaxation of an element's crystal in our DFT code, 3 runs (1 atoms): 7 to 13 s each on 8 vCPUs (AMD EPYC)."]}